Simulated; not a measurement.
{"series": "The size of Mg on a site of Ta in metals", "what_changes": "the host", "about": "These values are gathered from the members' own records, and the series may have further members that aren't given here. A pair of members is compared in the methods that have both. The methods disagree on it if two put it in opposite orders, each by more than any stated margin, and it's otherwise too close to tell if one is within that margin. Signs are counted likewise. A percentage is null where the mean size is within the margin. Agreement between methods doesn't show that they're right.", "quantities": [{"quantity": "the relaxation volume, in Å³", "methods_and_checks": ["Plane-wave PAW DFT, from supercells' stresses, with each method on its own lattice. On about 4×4×4 k-points the main method (PBEsol, or RPBE in Fe, Co and Ni) missed 63 measured volumes of solutes and vacancies in elemental metals by just over 25% of their mean size on average, with every clear sign right, which narrowly fails a mark that was set beforehand. It was worst in iron and for both vacancies that were checked, whose contractions came out about twice the measured ones. No compound was checked. The series' departures from straight lines depend on the k-mesh, and are unsure."], "members": [{"member": "WC-type TaN", "PBEsol": -0.3, "r²SCAN": -0.4, "RPBE": 0.0}, {"member": "rock-salt TaC", "PBEsol": -0.2, "r²SCAN": -0.3, "RPBE": -0.1}], "agreement": {"margin": 0.7, "all methods": {"on_each_member's_sign": {"agree": 0, "disagree": 0, "too_close_to_tell": 2}, "on_each_pair's_order": {"agree": 0, "disagree": 0, "too_close_to_tell": 1}}, "r²SCAN against PBEsol": {"on_each_member's_sign": {"agree": 0, "disagree": 0, "too_close_to_tell": 2}, "on_each_pair's_order": {"agree": 0, "disagree": 0, "too_close_to_tell": 1}, "mean_difference": -0.1, "mean_absolute_difference_as_percent_of_the_mean_size": null, "mean_absolute_difference_in_changes_between_members_as_percent_of_their_mean_size": null}, "RPBE against PBEsol": {"on_each_member's_sign": {"agree": 0, "disagree": 0, "too_close_to_tell": 2}, "on_each_pair's_order": {"agree": 0, "disagree": 0, "too_close_to_tell": 1}, "mean_difference": 0.2, "mean_absolute_difference_as_percent_of_the_mean_size": null, "mean_absolute_difference_in_changes_between_members_as_percent_of_their_mean_size": null}}}]}